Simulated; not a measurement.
{"formula": "SnO", "space_group": "Pmn2_1", "property": "self-trapping of a carrier as a small polaron", "of": {"carrier": "electron"}, "method": {"name": "r²SCAN+rVV10 supercell at one k-point, searched from several distortions in PBEsol, with the carrier's self-interaction avoided by taking its energy from an orbital of the distorted, neutral cell and its forces from a run with a twentieth of it", "program": "VASP 6.6.1, with our DFT code for the permittivities", "known_error": "In 34 cases in oxides and halides, of which only three were free holes, it agreed with measurement on whether a carrier traps itself."}, "notes": ["A starting distortion around a single atom was calculated for Sn, and for no other element.", "The values leave out spin–orbit coupling.", "The remaining notes are on the crystal's structure and ground state.", "A real form can lie above another if it is made at high pressure or temperature. DFT can also misrank two forms, as r²SCAN puts rutile above anatase, and hcp Co above bcc.", "The gap in r²SCAN+rVV10 is typically 20 to 30% too narrow, by our tests."], "caution": "The crystal's structure or ground state is in some doubt; see the notes after the results.", "structure": {"cell": {"a": 3.303, "b": 5.757, "c": 4.001}, "sites": [["Sn", "2a", 0, 0.2295, 0], ["O", "2a", 0, 0.8936, 0.2156]], "relaxed_in": "r²SCAN+rVV10", "starting_structure": "a calculated one from the Materials Project"}, "values": {"trapping_energy_eV": 0.0}, "ground_state": {"method": "r²SCAN+rVV10", "program": "our DFT code", "energy_above_hull_meV_per_atom": 130, "magnetic_order": "none"}, "notes_on_the_results": {"notes": ["The supercell has 48 atoms, and its images lie 9.9 Å apart. In that cell, at one mean-value k-point, away from Γ, VASP relaxed three starting distortions with PBEsol, in which none bound the electron, and then the likeliest of them with r²SCAN+rVV10. In r²SCAN+rVV10, at that k-point, the undistorted cell's lowest empty orbital is 76% on Sn and 24% on O, counting only what lies within spheres about the atoms, which would miss much of it if it is s-like.", "No self-trapped electron was found. From the likeliest starting structure it spread too far to count as localised in both functionals, even when the forces that it exerts on the atoms were artificially increased. So the trapping energy is given as 0. A large polaron, wider than the cell, isn't ruled out.", "The remaining notes are on the crystal's structure and ground state.", "Another structure of this formula, a measured one (COD 1100021) in space group P4/nmm, lies 91 meV per atom below the crystal."]}, "run_times": {"this_property": ["Our DFT code, r²SCAN single point, 2 runs (4 atoms): 3 s (120 k-points) and 7 s (490 k-points) on 4 vCPUs (Intel Xeon 6975P-C).", "Our DFT code, r²SCAN single point with band energies, 3 runs (4 atoms, 120 k-points): from 3 s (bands at 20 k-points) to 8 s (bands at 151 k-points) on 4 vCPUs, summing to 15 s.", "Our DFT code, r²SCAN DFPT Γ-point phonons, permittivity and Born charges with their ground state (4 atoms, 180 k-points, further k-points of its own for the field's response): 30 s on 4 vCPUs (Intel Xeon 6975P-C)."]}}